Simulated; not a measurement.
{"film": "amorphous In–Ga–Zn oxide (In:Ga:Zn = 5:1:3)", "defect": "an oxygen vacancy", "method": "Plane-wave PAW DFT in VASP 6.6.1, with the potentials In_d, Ga_d_GW, Zn, O and H, at 450 eV, in a periodic amorphous cell of about 72 metal atoms, made self-consistent at the one k-point (¼, ¼, ¼). Each run begins with a rough one in PBEsol, which in a charged cell gives a BRMIX warning, as it starts from neutral atoms. Every run is a single point at a structure that r²SCAN relaxed in our DFT code, in a cell that a learned potential had quenched. A defect's structure is a minimum from a search about one site. It needn't be the lowest there, nor its charge the stable one. The cell has one defect for about 100 O, and a uniform background cancels any charge. Its O are matched to the perfect film's by the least movement, which also names any vacant site, and a distance from the defect is from the nearest of that site and its H. r²SCAN and LAK are meta-GGAs, and HSE06 is a screened hybrid. A quadrupole coupling, as NMR sees it, is C_Q = eQV_zz/h, where V_zz is the largest principal value in size of the electric field gradient at the nucleus, with the atoms at rest and no spin. η is that tensor's asymmetry, from 0 to 1, and near 1 the sign of C_Q means little. Q is 2.85783 for ²H, −25.58 for ¹⁷O, 772 for ¹¹⁵In, 107 for ⁷¹Ga and 122 for ⁶⁷Zn, in mb (Pyykkö, Mol. Phys. 116, 1328, 2018), the last good to 8%. The cores are frozen, so their polarisation is left out. The atoms described are any H, any hydroxyl's O, the nearest metal to any H on metal and, where electrons are trapped, the nearby metal or pair of metals whose spheres gain most s electrons in r²SCAN. Beside an H, those must also match the metals that hold the electrons in our DFT code. If that leaves no O or no metal, the most changed one is added, which is that within 4 Å whose 1s level the defect moves most, up or down. In, Ga and Zn count as bonded to O within 2.65, 2.35 and 2.5 Å, and to H within 2.45, 2.2 and 2.25, and H to O within 1.3.", "film's_making": "The film is modelled by 6 cubic, periodic and stoichiometric cells of 168 atoms, with no surface and no hydrogen of their own. A learned potential cooled each from a melt, at 10 K/ps from 1,900 to 700 K, at no pressure. 2 more of this film's cells were dropped for beginning to crystallise. r²SCAN relaxed the cells to zero pressure, though a cube keeps a shear stress of about 1 GPa, and aged them: it put a vacancy (neutral, and +2) or a proton at each O, or a hydride beside each metal atom, relaxed, undid that and relaxed again, and kept any form that was over 0.04 eV lower with no O–O or metal–metal bond. A wider search can still find lower ones. A sputtered or ALD film isn't made so, and its structure may differ.", "known_errors": "Against PySCF's r²SCAN with all electrons in 11 small molecules, the gradients at In, Ga and Zn were on average 10 to 12% too small with the usual potentials, and 2 to 4% with semicore ones, which free the next s and p shells. With either they were about 4% too small at O, and 3% too large at H. In four cells of amorphous InGaZnO₄, semicore potentials raised In's by 10%, Ga's by 9% and Zn's by 4%. No value here is corrected for that. In five defects' cells with the usual potentials, a cutoff of 600 eV or four k-points moved an element's in r²SCAN by under 1% on average. No larger cell was tried, and no second code has repeated a film.", "lab_check": "Against seven measured couplings of Zn, Ga and O in crystalline oxides and hydroxides, r²SCAN's median miss was 20%, which misses our bar of 15%, LAK's 20% and HSE06's 18%. r²SCAN's were 20 to 26% too small at three Ga, 43% at the one Zn, and up to 17% too large at three O. With semicore potentials, which we tried afterwards, its median miss was 18%. We found none at In or H, or in a film.", "series": "Quadrupole couplings: oxygen vacancies in amorphous In–Ga–Zn oxide (In:Ga:Zn = 5:1:3)", "cell": {"name": "cell 6, site 78", "atoms_with_no_defect": "In40 Ga8 Zn24 O96", "side_Å": 12.89, "film's_density_g/cm³": 6.31}, "charge": "0", "metals_about_the_vacant_site_in_the_perfect_film": "In3Zn", "atoms_within_4_Å_of_the_defect_or_described_below,_by_their_numbers_in_this_cell,_xyz_in_Å": "the vacant site: 0.00 0.00 0.00; Zn 67: 0.98 1.37 0.17; In 7: -0.66 -0.01 1.89; In 11: -1.67 0.38 -1.33; O 156: -0.12 -2.31 1.01; O 143: -2.48 -0.10 0.59; In 18: 0.09 -2.59 -1.16; O 107: 1.78 -1.56 -1.68; Zn 71: 2.80 -0.97 -0.26; O 150: -1.29 2.47 -1.06; O 166: 2.85 0.79 0.74; O 165: 0.02 0.41 -3.03; O 81: -1.60 -1.65 -2.07; O 83: 1.55 2.38 -1.48; O 106: 1.14 0.44 3.14; O 160: 0.58 3.16 1.01; Zn 61: 0.02 2.30 -2.66; O 99: -1.79 1.85 2.46; Ga 46: 2.70 -0.06 2.41; O 146: 2.83 -1.78 1.60; In 31: -1.59 3.40 0.81; O 123: -1.53 -1.27 3.41", "about_this_form": ["In r²SCAN this form's highest filled level lies over the conduction edge or within 0.3 eV of it, so in a larger cell the band may take its electrons."], "nuclei": [{"nucleus": "¹⁷O of atom 165", "is": "the most changed O within 4 Å", "neighbours_(and_how_many_O_each_metal_has)": "Zn at 1.93 Å (4 O), Zn at 1.97 Å (4 O), Zn at 1.98 Å (4 O), In at 2.40 Å (5 O)", "from_the_defect_Å": 3.06, "in_the_perfect_film": "Zn at 1.90 Å (4 O), Zn at 1.94 Å (4 O), Zn at 1.95 Å (4 O), In at 2.64 Å (6 O)", "moved_from_there_Å": 0.13, "in_the_perfect_film_in_r²SCAN": {"C_Q_MHz": 5.45, "η": 0.47}, "C_Q_MHz": {"r²SCAN": 5.34, "LAK": 5.02, "HSE06": 5.56}, "η": {"r²SCAN": 0.49, "LAK": 0.51, "HSE06": 0.48}}, {"nucleus": "¹¹⁵In of atom 7", "is": "a metal with a share of the trapped electrons", "neighbours": "O at 2.16, 2.23, 2.24, 2.25 and 2.52 Å; nearest metal Zn at 2.75 Å", "from_the_defect_Å": 2.0, "in_the_perfect_film": "O at 2.12, 2.14, 2.18, 2.21, 2.26 and 2.42 Å; nearest metal Zn at 3.19 Å", "moved_from_there_Å": 0.18, "s_electrons_gained_in_r²SCAN": 0.1, "in_the_perfect_film_in_r²SCAN": {"C_Q_MHz": -159, "η": 0.51}, "C_Q_MHz": {"r²SCAN": 169, "LAK": -176, "HSE06": 180}, "η": {"r²SCAN": 0.91, "LAK": 0.99, "HSE06": 0.95}}, {"nucleus": "⁶⁷Zn of atom 67", "is": "a metal with a share of the trapped electrons", "neighbours": "O at 2.02, 2.02 and 2.04 Å; nearest metal In at 2.75 Å", "from_the_defect_Å": 1.69, "in_the_perfect_film": "O at 1.90, 1.97, 1.98 and 1.99 Å; nearest metal Zn at 2.68 Å", "moved_from_there_Å": 0.26, "s_electrons_gained_in_r²SCAN": 0.06, "in_the_perfect_film_in_r²SCAN": {"C_Q_MHz": -16.0, "η": 0.57}, "C_Q_MHz": {"r²SCAN": 11.3, "LAK": 12.0, "HSE06": 12.1}, "η": {"r²SCAN": 0.57, "LAK": 0.72, "HSE06": 0.72}}], "other_atoms_within_4_Å": {"columns": "the atom (and its neighbours), its distance from the defect in Å, C_Q in MHz in the perfect film in r²SCAN, the same here in r²SCAN, LAK and HSE06, and η here in r²SCAN", "rows": ["In 11 (5 O, was 6 O) 2.17 234 139 138 146 0.55", "O 156 (In3Zn) 2.53 2.61 -2.65 -2.52 -2.95 0.71", "O 143 (In3Zn) 2.55 2.29 3.59 3.27 3.78 0.55", "In 18 (5 O) 2.84 -174 -307 -303 -326 0.34", "O 107 (In2Zn) 2.90 5.06 4.71 4.45 4.89 0.43", "Zn 71 (4 O) 2.97 -26.2 -27.5 -27.8 -28.6 0.84", "O 150 (In2Zn2) 2.98 4.45 4.46 4.23 4.60 0.84", "O 166 (Ga2Zn2) 3.05 1.65 1.84 1.73 1.94 0.49", "O 81 (In3Zn) 3.09 1.86 2.27 2.17 2.39 0.41", "O 83 (GaZn3) 3.20 1.61 -1.93 -1.79 -2.09 0.75", "O 106 (In2Ga) 3.36 6.01 6.01 5.56 6.23 0.37", "O 160 (In2Zn2) 3.36 2.18 1.93 1.70 2.11 0.95", "Zn 61 (4 O) 3.52 27.3 26.9 27.1 27.3 0.69", "O 99 (In2Zn2) 3.56 2.65 2.41 2.28 2.47 0.52", "Ga 46 (4 O) 3.62 -20.1 -20.8 -20.8 -21.9 0.66", "O 146 (InGaZn2) 3.71 2.28 2.24 2.15 2.34 0.54", "In 31 (6 O) 3.84 -241 -198 -197 -207 0.64", "O 123 (In4) 3.95 -2.65 -2.28 -2.12 -2.42 0.77"]}, "run_times": ["r²SCAN ground state, with core levels and field gradients, in VASP, 2 runs (167 to 168 atoms): 609 to 766 s each on 16 vCPUs (AMD EPYC).", "LAK ground state, with core levels and field gradients, in VASP (167 atoms): 1,090 s on 16 vCPUs (AMD EPYC).", "HSE06 ground state, with core levels and field gradients, in VASP (167 atoms): 2,958 s on 16 vCPUs (AMD EPYC)."]}